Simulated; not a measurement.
{"formula": "C14H15N5S2", "space_group": "P-1", "property": "orbital make-up of the electronic states", "method": {"name": "r²SCAN+rVV10, with Löwdin's projections of the states", "program": "our DFT code", "known_error": "In our tests on 61 crystals, our DFT code and VASP agreed within 0.05 eV on a centre and 1 point on a share nine times in ten, but another choice of orbitals often changes a share by 10 to 60% of itself, and typically moves a centre by 0.1 eV, or by 0.3 for an early metal's d and 0.7 for a metal's p."}, "notes": ["Our DFT code projects the states on free atoms' orbitals, made orthogonal by Löwdin's method, and our own script averages over energy, so counts and shares are approximate.", "A shell's centre is the mean energy of the middle 80% of its filled states, over all its element's atoms, and its marks are the means around their 10% and 90% points. Its count includes its share of the bonds, so a formally empty shell has one too.", "What a shell has below the lowest energy that is counted, as in the 2s bands of N, O and F, is left out, so its count can be short.", "Energies are from the valence-band top, and states are counted down to −12 eV. A shell may have gaps between its marks, so its centre is a mean and needn't be a level. Weight in a distant band can pull a mark far out, and the centre too.", "The shares of the highest filled and the lowest empty state are means over any states that are degenerate with them. Those within 0.3 eV can differ, since a flatter band nearby can outweigh that state.", "The rest of the states lies in shells that aren't named, such as most elements' outer s, or in no orbital, as between the atoms.", "The remaining notes are on the crystal's structure and ground state.", "In a crystal of molecules, the gap in r²SCAN+rVV10 was typically 35 to 45% narrower than by G₀W₀ in our tests."], "values": {"filled_shells": {"C 2p": {"electrons_per_atom": 2.7, "centre_eV": -5.21, "lower_mark_eV": -9.2, "upper_mark_eV": -1.5}, "H 1s": {"electrons_per_atom": 0.6, "centre_eV": -6.14, "lower_mark_eV": -9.7, "upper_mark_eV": -3.0}, "N 2p": {"electrons_per_atom": 3.4, "centre_eV": -4.9, "lower_mark_eV": -9.5, "upper_mark_eV": -1.1}, "S 3p": {"electrons_per_atom": 4.1, "centre_eV": -1.97, "lower_mark_eV": -6.0, "upper_mark_eV": 0.0}}, "shares_within_0.3_eV_of_the_valence_band_top_percent": {"S 3p": 64, "N 2p": 23, "C 2p": 8, "H 1s": 2, "the rest": 3}, "shares_within_0.3_eV_of_the_conduction_band_bottom_percent": {"N 2p": 52, "C 2p": 41, "S 3p": 3, "the rest": 4}, "shares_of_the_highest_filled_state_percent": {"S 3p": 65, "N 2p": 18, "C 2p": 13, "H 1s": 1, "the rest": 3}, "shares_of_the_lowest_empty_state_percent": {"N 2p": 49, "C 2p": 43, "S 3p": 4, "the rest": 4}}, "structure": {"cell": {"a": 6.905, "b": 7.798, "c": 14.072, "alpha": 106.81, "beta": 89.43, "gamma": 95.58}, "sites": [["C", "2i", 0.0319, 0.4115, 0.338], ["C", "2i", 0.0485, 0.159, 0.4025], ["C", "2i", 0.1291, 0.269, 0.3472], ["C", "2i", 0.1293, 0.8084, 0.552], ["C", "2i", 0.1461, 0.5541, 0.6161], ["C", "2i", 0.1645, 0.7579, 0.1911], ["C", "2i", 0.2262, 0.6662, 0.5616], ["C", "2i", 0.2178, 0.8792, 0.893], ["C", "2i", 0.224, 0.0081, 0.8422], ["C", "2i", 0.2627, 0.0987, 0.04], ["C", "2i", 0.2598, 0.2287, 0.9894], ["C", "2i", 0.252, 0.4011, 0.6264], ["C", "2i", 0.2751, 0.4239, 0.0427], ["C", "2i", 0.4497, 0.6876, 0.2687], ["H", "2i", 0.096, 0.4981, 0.2957], ["H", "2i", 0.0593, 0.6844, 0.1333], ["H", "2i", 0.0933, 0.792, 0.2628], ["H", "2i", 0.1264, 0.0492, 0.4098], ["H", "2i", 0.1944, 0.8931, 0.509], ["H", "2i", 0.1539, 0.2914, 0.6387], ["H", "2i", 0.223, 0.883, 0.1769], ["H", "2i", 0.2691, 0.2456, 0.3127], ["H", "2i", 0.1946, 0.7371, 0.8532], ["H", "2i", 0.2124, 0.9701, 0.7618], ["H", "2i", 0.27, 0.4784, 0.9116], ["H", "2i", 0.2817, 0.139, 0.1201], ["H", "2i", 0.2792, 0.6712, 0.013], ["H", "2i", 0.3388, 0.3459, 0.5617], ["H", "2i", 0.3646, 0.6409, 0.5254], ["N", "2i", 0.2418, 0.9239, 0.9917], ["N", "2i", 0.245, 0.1832, 0.8906], ["N", "2i", 0.2663, 0.5347, 0.9861], ["N", "2i", 0.2955, 0.4622, 0.1386], ["N", "2i", 0.319, 0.6436, 0.1925], ["S", "2i", 0.415, 0.4945, 0.7336], ["S", "2i", 0.4774, 0.8874, 0.3527]], "relaxed_in": "r²SCAN+rVV10", "starting_structure": "a measured one from the Crystallography Open Database"}, "ground_state": {"method": "r²SCAN+rVV10", "program": "our DFT code", "energy_above_hull_meV_per_atom": 237, "magnetic_order": "none"}, "notes_on_the_results": {"notes": ["The remaining notes are on the crystal's structure and ground state.", "Its volume ends 7% smaller than in the measured structure from which it began. The calculation leaves out thermal and zero-point expansion."]}, "run_times": {"this_property": ["Our DFT code, r²SCAN+rVV10 single point with density of states (72 atoms, 48 k-points, 320-point k-mesh for the density of states): 5.8 min on 16 vCPUs (Intel Xeon)."]}}